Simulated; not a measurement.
{"formula": "NdVO4", "space_group": "I4_1/amd", "property": "the f ion's valence, multiplet and levels, and the gap that they leave", "method": {"name": "the Hubbard-I limit, starting from the crystal as relaxed in r²SCAN", "program": "Elk 10.2.4; Quantum ESPRESSO 7.5 for the free ion's tabulated level and orbital", "run_in": "PBEsol", "as_run": ["Hubbard-I limit, from all-electron PBEsol without spin in Elk, with Nd's 4f electrons held in its core. The model omits their mixing with the bands, and their crystal field. The count is changed on every Nd at once, so a dilute one's levels may differ."], "by_quantity": ["effective moment of the f ion: the free ion's multiplets, at 300 K", "position of the lowest empty 4f level, valence of the f ion: Hubbard-I limit"], "in_general": "All-electron PBEsol holds the f electrons in the core. Half an electron more or fewer gives the energy to gain or lose one. The free ion's multiplets are added, scaled to the lanthanides' measured spectra and ionisation energies (NIST). Mixing, crystal field and relaxation are left out. The loss energy is within 0.4 eV of EuO's and Ce₂O₃'s measured gaps, the gain energy 1 eV under Eu₂O₃'s (arXiv:1203.6771, cond-mat/0503667). Elk gives the crystal's levels, Quantum ESPRESSO the free ion's level and orbital, and TRIQS its multiplets. Our own scripts integrate the orbital's repulsion, add these up and choose the valence.", "caveats": ["PBEsol puts the filled bands too high.", "The f level, and any gap that it sets, moves by about 0.3 eV with the size of the sphere in which the f electrons are held.", "Our PAW files hold the 4f electrons of Nd in the core, as those of a trivalent ion, so its 4f moments and levels are left out unless a method treats that shell by name."]}, "notes": ["Hubbard-I limit, from all-electron PBEsol without spin in Elk, with Nd's 4f electrons held in its core. The model omits their mixing with the bands, and their crystal field. The count is changed on every Nd at once, so a dilute one's levels may differ."], "values": {"f_ion's_valence_in_the_Hubbard-I_limit": 3, "energy_to_lift_an_f_electron_into_the_empty_bands_in_the_Hubbard-I_limit_in_eV": 6.3, "energy_to_bring_an_electron_from_the_filled_bands_into_the_f_shell_in_the_Hubbard-I_limit_in_eV": 5.7, "gap_in_the_Hubbard-I_limit_where_it_is_zero_or_a_4f_level_sets_it_in_eV": null, "PBEsol_gap_of_the_bands_other_than_f_at_the_valence_in_the_Hubbard-I_limit_in_eV": 3.0, "free_f_ion's_effective_moment_at_300_K_in_μB": 3.7}, "structure": {"origin_choice": 2, "cell": {"a": 7.362, "c": 6.437}, "sites": [["Nd", "4a", 0, 0.75, 0.125], ["V", "4b", 0, 0.25, 0.375], ["O", "16h", 0, 0.0708, 0.2062]], "relaxed_in": "r²SCAN", "starting_structure": "a measured one from the Crystallography Open Database"}, "notes_on_the_results": {"notes": ["Nd is trivalent here, with three 4f electrons. For each Nd, it would cost 6.3 eV to lift one into the empty bands and 5.7 eV to bring one in from the filled bands.", "With trivalent Nd, the other bands have a gap of 3.0 eV, which PBEsol usually makes 1 to 2 eV too small. PBEsol puts the filled bands too high. With Eu³⁺ filling the cells of 15 hosts, the cost of gaining an electron came out 0.2 to 2 eV under the peak of its charge-transfer absorption in them (Dorenbos, J. Mater. Chem. C 11, 8129, 2023), and least so beside Ti, V or S. The 4f levels lie outside that gap, though they may lie just inside the true one.", "Before rounding, the two costs add up to 12.1 eV. Of that, 3.0 eV is the bands' gap, and +0.8 eV comes from Hund's rules and spin–orbit coupling. The other 8.3 eV is mostly the screened repulsion U between evenly spread 4f electrons, and partly the Fermi level's shift as the other bands fill or empty.", "The free ion's ground multiplet is ⁴I9/2, with g = 0.73 and a saturated moment of 3.3 μB, and the next lies 236 meV higher. Its effective moment at 300 K is 3.7 μB.", "Leaving the ion in an excited multiplet gives further strong peaks, which cost up to 1.9 eV more in inverse photoemission (for the strongest peak)."]}, "run_times": {"this_calculation": ["Elk, PBEsol all-electron ground state with f electrons in the core, 3 runs (12 atoms): 2.0 to 2.3 min each on 16 vCPUs, summing to 6.4 min."]}}